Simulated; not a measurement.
{"formula": "YSeS", "space_group": "P2_1/c", "property": "optical response and colour of a metal", "method": {"name": "r²SCAN", "program": "dft", "known_error": "In our tests on 21 metals, its reflectance near 633 nm missed the measured one by 4 percentage points in the median, but by 19 to 28 in copper, TiN and AuAl₂, and in an earlier test by 38 in VN."}, "notes": ["The spectrum is that of independent particles, without local fields or spin–orbit coupling. The free electrons' damping isn't calculated, but taken as 0.1 eV. The transitions between bands are smeared by 0.1 eV, and their lifetimes, which would smooth peaks and dips, are left out.", "A reflectance is a flat surface's at normal incidence, and the colour is that of its mirror reflection in daylight. They and ε are means over polarisations. The film is free-standing and has that mean ε, and the sunlight is AM1.5G. The sphere is far smaller than the wavelength, and a value for a range is a mean over photon energy. The dip is the lowest clear local minimum from 390 to 750 nm, and its place is only rough."], "structure": {"cell": {"a": 8.033, "b": 3.992, "c": 8.096, "beta": 90.16}, "sites": [["Y", "4e", 0.2144, 0.2192, 0.3728], ["Se", "4e", 0.4978, 0.6937, 0.3794], ["S", "4e", 0.1305, 0.7405, 0.1257]], "relaxed_in": "r²SCAN", "starting_structure": "a guess, made by putting other elements into another crystal's structure, and relaxing or resizing it with learned potentials"}, "values": {"unscreened_plasma_energy_of_free_electrons_eV": null, "polarisation_of_plasmon_and_onset": "none, as they are those of the mean ε", "lowest_plasmon_eV": null, "interband_onset_eV": 1.11, "reflectance_percent": {"450 nm": 32, "550 nm": 46, "633 nm": 46, "650 nm": 45}, "permittivity_at_633_nm": {"ε1": 6.9, "ε2": 18}, "dip_in_reflectance": {"wavelength_nm": 700, "reflectance_percent": 42}, "interband_ε2": {"0.5 eV": 0.0, "0.75 eV": 0.0, "1 eV": 0.03, "1.25 eV": 10, "1.5 eV": 21, "2 eV": 18, "3 eV": 4.5, "5 eV": 11}, "colour_CIELAB": {"L*": 73, "a*": -3, "b*": 15, "C*": 16}, "sunlight_absorbed_by_an_opaque_piece_percent": 60, "daylight_through_a_10_nm_film_percent": 39, "width_of_hyperbolic_range_eV": 0.04, "absorption_of_a_small_sphere_in_water_um2_per_um3": {"400 to 700 nm": 15, "700 to 1350 nm": 1.6}, "mean_interband_ε2_from_800_to_2500_nm": 6.0}, "ground_state": {"method": "r²SCAN", "program": "dft", "energy_above_hull_meV_per_atom": 51, "magnetic_order": "none"}, "notes_on_the_results": {"notes": ["In this method it is a semimetal, whose few free carriers depend on how the Fermi level is smeared. Their plasma energy comes out about 1.4 eV (1.9 along c, 1.4 along b and 0.6 along a), which is too rough to count as a value, and the plasmon gets none either.", "Up to 8 eV, the mean ε₂ of the transitions between bands has local peaks of 21 at 1.5 eV and 13 at 4.7 eV. It first reaches 1 at 1.11 eV.", "At 633 nm, by axis, ε is −0.76 + 27i along c, 10 + 0.33i along a and 11 + 26i along b. Depending on the polarisation, the reflectance runs from 27 to 59%, a contrast of 32 points.", "Between 0.5 and 5 eV, a small sphere of it in water absorbs with its most prominent peak at 2.68 eV, where its cross-section for each volume is 23 μm² per μm³ and ε is −0.27 + 6.4i for the polarisation that absorbs most. By 5 eV that cross-section has risen further, to 35. The sphere's plasmon needs ε₁ near −3.5 and a small ε₂.", "From 5.75 eV to 6.72 eV, ε₁ is negative for one polarisation and positive for another, and that is the widest of several such stretches. But to count as hyperbolic it has to be larger in size than ε₂ in both, and no such range is 0.05 eV wide. Within that stretch it comes nearest at 6.36 eV, where ε is −2.8 + 8.5i along c and 1.6 + 8.5i along a.", "The remaining notes are on the crystal's structure and ground state.", "Another structure of this formula, one from Alexandria in space group Immm, lies 35 meV per atom below the crystal."]}, "run_times": {"this_property": ["r²SCAN single point with independent-particle optics (12 atoms, 224 k-points, 112-point k-mesh for the optics, 161 bands, k·p interpolation between the k-points): 27 s on 16 vCPUs (AMD EPYC)."]}}